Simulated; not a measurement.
{"formula": "BaAg6Te4", "space_group": "Cm", "property": "spin–orbit splittings at the band edges", "method": {"name": "r²SCAN with spin–orbit coupling", "program": "dft", "known_error": "In our tests on 11 semiconductors with no atom heavier than tellurium, r²SCAN's split-off energies were typically 5% under the measured ones (in Carrier and Wei, arXiv:cond-mat/0403409), while its gaps are usually too narrow, and its spin splittings have had only one test against measurement (Sakano et al., arXiv:1205.3005)."}, "notes": ["The bands, and so the gap, were made self-consistent with spin–orbit coupling, with no atom moved.", "Coordinates of k are in the reciprocal axes of the conventional cell.", "The remaining notes are on the crystal's structure and ground state.", "r²SCAN+rVV10 puts Cu's and Ag's filled d levels too high, so such a compound's gap is typically 0.6 to 1.1 eV too narrow, and can close."], "caution": "Some of these results are doubtful; see the notes after them.", "structure": {"cell": {"a": 10.076, "b": 10.089, "c": 7.342, "beta": 127.37}, "sites": [["Ag", "2a", 0, 0, 0], ["Ag", "2a", 0.3083, 0, 0.6148], ["Ag", "4b", 0.0931, 0.25, 0.9002], ["Ag", "4b", 0.4282, 0.1433, 0.4034], ["Ba", "2a", 0.8618, 0, 0.3947], ["Te", "2a", 0.2475, 0, 0.9349], ["Te", "2a", 0.668, 0, 0.8151], ["Te", "4b", 0.1238, 0.2245, 0.317]], "relaxed_in": "r²SCAN+rVV10", "starting_structure": "a calculated one from the Alexandria database"}, "values": {"r²SCAN_gap_without_the_coupling_eV": 0.31, "r²SCAN_gap_with_the_coupling_eV": 0.23, "valence_top_at": "near k = (0, 0.02, 0)", "conduction_bottom_at": "near k = (0, 0.02, 0)", "valence_spin_splitting_meV": 36, "valence_spin_splitting_coefficient_α_eV_Å": 1.5, "conduction_spin_splitting_meV": 34, "conduction_spin_splitting_coefficient_α_eV_Å": 1.4}, "ground_state": {"method": "r²SCAN+rVV10", "program": "dft", "energy_above_hull_meV_per_atom": 79, "magnetic_order": "none"}, "notes_on_the_results": {"notes": ["r²SCAN's gap with the coupling, 0.23 eV, is well under HSE06's with spin–orbit coupling, 0.53, which can make the spin splittings many times too large.", "Without the coupling, the valence edge at Γ has three levels within 573 meV. With it, the second pair of levels there lies 350 meV lower than the first, and the third 820 meV lower. The closest fit to one threefold level has a split-off energy of 509 meV. That doesn't count as a value, since levels so far apart may be unrelated, and fit by chance.", "Without the coupling, the conduction edge isn't a threefold level that lies clear of the other bands, so it gets no split-off energy.", "Spins at the valence edge: the band's two branches lie 36 meV apart. The edge lies 0.013 Å⁻¹ from Γ, where time reversal makes them meet, and 8.2 meV higher than the band there. Near Γ they part by 2αk, with a linear coefficient α of 1.50 eV Å along [0 1 0], 0.40 roughly along [1 0 0], and next to nothing at right angles to both. The spins keep mostly to one axis, along [3 0 −2]. Their component along it makes up 96% of their squared length, with each direction of k weighted by its splitting squared. Rashba's pattern makes up 69% of the spins' squared length, with the same weights.", "Spins at the conduction edge: the band's two branches lie 34 meV apart. The edge lies 0.013 Å⁻¹ from Γ, where time reversal makes them meet, and 6.5 meV lower than the band there. Near Γ they part by 2αk, with a linear coefficient α of 1.40 eV Å along [0 1 0], 0.29 roughly along [0 0 1], and next to nothing at right angles to both. The spins keep mostly to one axis, roughly along [1 0 −1]. Their component along it makes up 96% of their squared length, with each direction of k weighted by its splitting squared. Rashba's pattern makes up 64% of the spins' squared length, with the same weights."]}, "run_times": {"this_property": ["r²SCAN single point, 2 runs (11 atoms): 11 s (32 k-points) and 29 s (120 k-points) on 4 vCPUs (AMD EPYC).", "r²SCAN single point with band energies (11 atoms, 72 k-points, bands at 144 k-points): 29 s on 16 vCPUs (AMD EPYC).", "r²SCAN single point with band energies (11 atoms, 72 k-points, bands at 5 k-points): 24 s on 4 vCPUs (AMD EPYC).", "r²SCAN+SOC single point with band energies (11 atoms, 60 k-points, with a search for the band edges over many further k-points): 93 s on 16 vCPUs (AMD EPYC).", "Together these used 37 vCPU-minutes."]}}